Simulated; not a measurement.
{"formula": "LiThPdGe2", "space_group": "I-4m2", "property": "orbital make-up of the electronic states", "method": {"name": "r²SCAN, with Löwdin's projections of the states", "program": "our DFT code", "known_error": "In our tests on 61 crystals, our DFT code and VASP agreed within 0.05 eV on a centre and 1 point on a share nine times in ten, but another choice of orbitals often changes a share by 10 to 60% of itself, and typically moves a centre by 0.1 eV, or by 0.3 for an early metal's d and 0.7 for a metal's p."}, "notes": ["Our DFT code projects the states on free atoms' orbitals, made orthogonal by Löwdin's method, and our own script averages over energy, so counts and shares are approximate.", "A shell's centre is the mean energy of the middle 80% of its filled states, over all its element's atoms, and its marks are the means around their 10% and 90% points. Its count includes its share of the bonds, so a formally empty shell has one too.", "Energies are from the Fermi level, and states are counted down to −12 eV, or −17 for Th 6d, Ge 4s and Ge 4p. A shell may have gaps between its marks, so its centre is a mean and needn't be a level. Weight in a distant band can pull a mark far out, and the centre too.", "Densities of states are of both spins, and are converged to about 5%, except beside narrow peaks and in dips. Those at the Fermi level are averaged over about 0.1 eV, so beside a steep edge they take in its tail.", "The rest of the states lies in shells that aren't named, such as most elements' outer s, or in no orbital, as between the atoms. Most metals' empty p shells aren't projected on, so their neighbours' counts and shares take in part of that weight.", "The d shell of Th is wide enough to take in part of the neighbours' states, so its weight in the filled states and at the Fermi level can be too high.", "The f shell of Th is empty in the free atom, so its count is mixed in from other states, and its weight in the filled states and at the Fermi level depends much on the projection.", "These states are calculated without spin–orbit coupling, which would split Th 5f and Th 6d."], "structure": {"cell": {"a": 4.175, "c": 10.686}, "sites": [["Li", "2a", 0, 0, 0], ["Th", "2c", 0, 0.5, 0.25], ["Pd", "2b", 0, 0, 0.5], ["Ge", "4f", 0, 0.5, 0.6336]], "relaxed_in": "r²SCAN", "starting_structure": "a calculated one from the Alexandria database"}, "values": {"filled_shells": {"Th 6d": {"electrons_per_atom": 2.8, "centre_eV": -2.46, "lower_mark_eV": -7.7, "upper_mark_eV": -0.5}, "Th 5f": {"electrons_per_atom": 0.5, "centre_eV": -1.72, "lower_mark_eV": -5.3, "upper_mark_eV": -0.3}, "Pd 4d": {"electrons_per_atom": 9.2, "centre_eV": -3.51, "lower_mark_eV": -4.6, "upper_mark_eV": -1.7}, "Ge 4s": {"electrons_per_atom": 1.3, "centre_eV": -8.74, "lower_mark_eV": -10.3, "upper_mark_eV": -4.2}, "Ge 4p": {"electrons_per_atom": 3.0, "centre_eV": -2.76, "lower_mark_eV": -5.4, "upper_mark_eV": -0.8}}, "states_at_the_fermi_level_per_eV_per_atom": 0.25, "mean_states_per_eV_per_atom_in_ranges_from_the_fermi_level": {"−1.5 to 0 eV": 0.59, "−0.3 to 0 eV": 0.29, "0 to 0.3 eV": 0.21, "0 to 1.5 eV": 0.38}, "shares_at_the_fermi_level_percent": {"Ge 4p": 36, "Th 6d": 31, "Th 5f": 15, "Pd 4d": 12, "Ge 4s": 2, "the rest": 6}, "states_at_the_fermi_level_per_eV_per_atom_of_its_element": {"Th 6d": 0.39, "Th 5f": 0.18, "Pd 4d": 0.15, "Ge 4s": 0.013, "Ge 4p": 0.22}}, "ground_state": {"method": "r²SCAN", "program": "our DFT code", "energy_above_hull_meV_per_atom": 0, "magnetic_order": "none"}, "notes_on_the_results": {"notes": ["Within 1.5 eV of the Fermi level the density of states, per eV and atom and averaged over about 0.1 eV, is highest (1.13) at −1.35 eV. It stays above half of that from −1.73 to −0.83 eV, which reaches beyond those 1.5 eV. Within 1.5 eV of the Fermi level it is lowest (0.20) at +0.20 eV."]}, "run_times": {"this_property": ["Our DFT code, r²SCAN single point with density of states (5 atoms, 9×9×9 k-mesh, 17×17×17 k-mesh for the density of states): 85 s on 4 vCPUs (Intel Xeon)."]}}